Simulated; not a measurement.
{"formula": "SrYCuTe3", "space_group": "Cmcm", "property": "large polarons", "method": {"name": "r²SCAN+rVV10, by Fröhlich's model and Feynman's solution of it, from the band masses, the Born charges and the vibrations at Γ, with the response to a field in r²SCAN", "program": "dft", "known_error": "In our tests on six simple semiconductors and halides, the electrons' coupling lay within 20% of the value that follows from measurements in five (listed by Devreese, arXiv:cond-mat/0004497) and was half of it in CuCl (whose measured phonon we took from memory), and holes, edges of d or f bands and compounds of Pb, Bi or Po weren't tested."}, "notes": ["Spin–orbit coupling is left out. Where an edge is made of the levels of Te, other than s levels, it can change that carrier's mass severalfold, and the other values change with the mass.", "Masses are in electron masses, at the polar phonons' energy from each band edge, and α is the Fröhlich coupling. The model leaves out short-range forces, which can trap a carrier whatever its α.", "Here k is in the reciprocal vectors of the cell that is given.", "The remaining notes are on the crystal's structure and ground state.", "r²SCAN+rVV10 puts Cu's and Ag's filled d levels too high, so such a compound's gap is typically 0.6 to 1.1 eV too narrow, and can close.", "With spin–orbit coupling a gap in r²SCAN+rVV10 is usually too narrow, so it needn't be nearer the real one than the gap without."], "caution": "Some of these results are doubtful; see the notes after them.", "values": {"electron_frohlich_coupling": 1.33, "electron_polaron_binding_meV": 25, "electron_polaron_mass_m_e": 0.74, "hole_frohlich_coupling": 1.17, "hole_polaron_binding_meV": 22, "hole_polaron_mass_m_e": 0.61, "mean_longitudinal_polar_phonon_meV": 19}, "structure": {"cell": {"a": 4.326, "b": 14.418, "c": 11.304}, "sites": [["Sr", "4c", 0, 0.2458, 0.25], ["Y", "4a", 0, 0, 0], ["Cu", "4c", 0, 0.5297, 0.25], ["Te", "4c", 0, 0.9214, 0.25], ["Te", "8f", 0, 0.3587, 0.5659]], "relaxed_in": "r²SCAN+rVV10", "starting_structure": "a calculated one, made by putting other elements into a structure from the Materials Project or the Crystallography Open Database and relaxing it with the learned potential PET-OMat"}, "ground_state": {"method": "r²SCAN+rVV10", "program": "dft", "energy_above_hull_meV_per_atom": 0, "magnetic_order": "none"}, "notes_on_the_results": {"notes": ["ε∞ is 8.23 and ε₀ is 16.3, and 1/ε∞ − 1/ε₀, as a mean over directions, is 0.0598. The longitudinal polar modes that screen most lie between 12 and 24 meV.", "Electrons, at the zone-boundary point k = (0, 1, 0): the conductivity mass is 0.56, and α uses ⟨√m⟩² = 0.63. Summed over the polar modes, α is 1.33, and with a mean phonon of 19 meV the length √(ħ/2mω) is 18.0 Å. The polaron is bound by 25.0 meV, and its mass is 0.74. With the band's anisotropy, the coupling is taken to add to the polaron's mass as α = 1.49 would in a round band. By direction and band, the masses run from about 0.30 to 1.1 or more, so one mass stands for them only roughly.", "Holes, at Γ: the conductivity mass is 0.49, and α uses ⟨√m⟩² = 0.50, over 2 bands. Summed over the polar modes, α is 1.17, and with a mean phonon of 19 meV the length √(ħ/2mω) is 20.2 Å. The polaron is bound by 22.2 meV, and its mass is 0.61. By direction and band, the masses run from about 0.19 to 1.2 or more, so one mass stands for them only roughly.", "With so narrow a calculated gap, ε∞ and a light band's mass can be far off, and the polarons' values with them."]}, "run_times": {"this_property": ["r²SCAN+rVV10 finite-difference Γ-point phonons with their ground state (12 atoms, 80 k-points): 96 s on 16 vCPUs (AMD EPYC).", "r²SCAN DFPT permittivity and Born charges with their ground state (12 atoms, 80 k-points, 240-point k-mesh for the density and further k-points of its own for the field's response): 2.4 min on 16 vCPUs (AMD EPYC).", "r²SCAN+rVV10 single point with band energies, 2 runs (12 atoms, 80 k-points, bands at 56 k-points): 8 to 10 s each on 16 vCPUs (AMD EPYC).", "Together these used 68 vCPU-minutes."]}}